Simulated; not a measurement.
{"formula": "Ti3AlN", "space_group": "Pm-3m", "property": "vacancy", "of": {"defect": "Ti vacancy", "charge": 0}, "method": {"name": "r²SCAN supercell, relaxed in a fixed cell", "program": "dft", "known_error": "In 25 pure metals the vacancy's energy was 0.3 eV from the measured one on average and up to 1.1 eV off; no alloy or metallic compound was checked, and of magnetic compounds only two oxides, whose O vacancies were 0.3 and 0.9 eV too high."}, "notes": ["It is in a supercell of 60 atoms that repeats every 10.1 Å.", "In the compound the chemical potential of Ti is at most its element's, and wherever it is lower, the vacancy costs less by as much.", "The remaining notes are on the crystal's structure and ground state.", "A real form can lie above another if it is made at high pressure or temperature. DFT can also misrank two forms, as r²SCAN puts rutile above anatase, and hcp Co above bcc."], "structure": {"cell": {"a": 4.111}, "sites": [["Ti", "3c", 0, 0.5, 0.5], ["Al", "1a", 0, 0, 0], ["N", "1b", 0.5, 0.5, 0.5]], "relaxed_in": "r²SCAN", "starting_structure": "a calculated one from the Materials Project"}, "values": {"formation_energy_with_its_atom_put_in_its_element_eV": 1.62, "the_same_with_no_atom_moved_eV": 2.0, "element_as": "ω-Ti (space group P6/mmm, lower in r²SCAN than its usual form)", "change_of_net_moment_muB": 0.0}, "ground_state": {"method": "r²SCAN", "program": "dft", "energy_above_hull_meV_per_atom": 54, "magnetic_order": "none"}, "notes_on_the_results": {"notes": ["Relaxing moves the nearest atoms: 2 N by 0.13 Å inwards on average.", "The vacancy is set against the supercell relaxed without it, which lies 0.04 eV under the undistorted crystal. A learned potential (PET-OMat) gave DFT its first guess, and found no other low minimum by pushing the atoms around this vacancy.", "The remaining notes are on the crystal's structure and ground state.", "The crystal lies 54 meV per atom above another structure of this formula, one built by analogy with a form of Hf₃AlN, in space group Cmcm."]}, "run_times": {"this_property": ["The learned potential PET-OMat, relaxations of a supercell with a vacancy (59 atoms, 1 defect position): 23 s on 16 vCPUs (Intel Xeon).", "r²SCAN relaxation in a fixed cell, 2 runs (3×3×3 k-mesh): 53 s (59 atoms, 6 steps) and 53 s (60 atoms, 5 steps) on 16 vCPUs (AMD EPYC).", "r²SCAN single point, 5 runs: from 38 s (59 atoms, 3×3×3 k-mesh) to 2.6 min (60 atoms, 192 k-points) on 16 vCPUs (AMD EPYC), summing to 7.6 min.", "r²SCAN single point, 2 runs (5 atoms): 7 s (324 k-points) and 21 s (2,304 k-points) on 4 vCPUs (Intel Xeon 6975P-C).", "Together these used 2.6 vCPU-hours.", "Its runs, timed or not, include those on the perfect crystal, but not any shared ones behind its element's energy."]}}